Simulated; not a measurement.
{"formula": "Cu2MgSiTeSe3", "space_group": "Cm", "property": "point defect", "of": {"defect": "Al on Mg's site"}, "method": {"name": "DD-RSH-CAM supercell at one k-point, with the atoms held where r²SCAN left them after a search in PBEsol, and corrected for its size", "program": "VASP 6.6.1, with our DFT code for the band gap and the permittivities, and pydefect 0.10.1 for the correction", "known_error": "Seventeen donors' levels were 0.19 eV from measured ones on average, but the six deeper than 0.1 eV were 0.4 off and the worst 1.7."}, "notes": ["Charges from +1 to −3 were calculated, in a supercell of 48 atoms whose images lie 10.7 Å apart. There, at one mean-value k-point, away from Γ, VASP relaxed 17 defect structures with PBEsol, and then, with r²SCAN, the best at each charge that the defect held. A relaxation stops, often at its first step in the second functional, once it is predicted to gain under 4 meV more in the first or 8 meV in the second, and that gain is counted. One that runs out of steps may have up to 50 meV left. The size correction (after Kumagai and Oba) uses a static permittivity of 9.5 to 10.0 by axis.", "Only the nearest neighbours are listed, so longer bonds may be left out.", "The remaining notes are on the crystal's structure and ground state.", "r²SCAN puts Cu's and Ag's filled d levels too high, so such a compound's gap is typically 0.6 to 1.1 eV too narrow, and can close."], "structure": {"cell": {"a": 8.221, "b": 8.182, "c": 6.846, "beta": 125.95}, "sites": [["Cu", "4b", 0, 0.2374, 0], ["Mg", "2a", 0.4959, 0, 0.4671], ["Si", "2a", 0.9797, 0, 0.4823], ["Te", "2a", 0.3571, 0, 0.7535], ["Se", "2a", 0.885, 0, 0.7397], ["Se", "4b", 0.3611, 0.2746, 0.2292]], "relaxed_in": "r²SCAN", "starting_structure": "a calculated one from the Open Quantum Materials Database"}, "values": {"host_band_gap_eV": 2.27, "stable_charges": [1, 0], "transition_levels": [{"charges": "+1/0", "above_valence_band_eV": 1.87, "below_conduction_band_eV": 0.4}]}, "ground_state": {"method": "r²SCAN", "program": "our DFT code", "energy_above_hull_meV_per_atom": 49, "magnetic_order": "none"}, "notes_on_the_results": {"notes": ["VASP then ran DD-RSH-CAM on five of the defect's structures and on the perfect cell, with the atoms held. Those are the states that were stable in r²SCAN or might become so, and the hybrid hasn't tested any other charge. The valence-band top is the perfect cell's highest level, moved by r²SCAN's step from its k-point to the true top, and the gap of 2.3 eV is DD-RSH-CAM's by our DFT code. These values leave out spin–orbit coupling, which narrows the ground state's gap by 0.04 eV. DD-RSH-CAM's share of exact exchange falls from 100% at short range to 13% at long range, which is the inverse of the crystal's electronic permittivity, and is half way between at 0.4 Å. In our tests DD-RSH-CAM gives Cu₂O its measured gap, but makes those of CuCl, CuBr and CuI 0.5 to 0.8 eV too wide.", "As the Fermi level rises through the gap, the defect's charge goes from +1 to 0. (+1/0) lies 1.87 eV above the valence-band top and 0.40 eV below the conduction-band bottom. No negative state was found to be stable in the gap (though the crossing (0/−1) lies only 0.01 eV inside the conduction band).", "Counting from the valence-band top, the study from r²SCAN's energies, in HSE06's gap of 1.8 eV, has (+1/0) at 1.51 eV. That puts (+1/0) 0.27 eV below HSE06's conduction-band bottom.", "At a charge of +1, it has 3 Se at 2.46 to 2.49 Å and 1 Te at 2.66 Å, where Mg had 3 Se at 2.60 Å and 1 Te at 2.79 Å. At a charge of 0, with one unpaired electron and 51% of the atoms' spin on one Al, two Si and one Se, it has 3 Se at 2.45 to 2.49 Å and 1 Te at 2.69 Å, where Mg had 3 Se at 2.60 Å and 1 Te at 2.79 Å."]}, "run_times": {"this_property": ["Our DFT code, r²SCAN DFPT permittivity and Born charges with their ground state (8 atoms, 128 k-points, 432-point k-mesh for the density and further k-points of its own for the field's response): 2.2 min on 16 vCPUs (Intel Xeon).", "Our DFT code, RPA@r²SCAN dielectric matrix at one q-point with its ground state (8 atoms, 4 k-points, 778 empty bands, 150 eV screening cutoff): 23 s on 16 vCPUs (AMD EPYC).", "Our DFT code, DD-RSH-CAM single point (8 atoms, 75 k-points): 1.9 min on 16 vCPUs (AMD EPYC).", "Our DFT code, DD-RSH-CAM's screened stand-in single point with band energies (8 atoms, 75 k-points, bands at 4 k-points): 2.5 min on 16 vCPUs (AMD EPYC).", "Our DFT code, r²SCAN single point (8 atoms, 60 k-points): 10 s on 4 vCPUs (AMD EPYC).", "Our DFT code, HSE06 single point with band energies (8 atoms, 75 k-points, bands at 4 k-points): 1.7 min on 16 vCPUs (AMD EPYC).", "Our DFT code, r²SCAN single point with band energies (8 atoms, 5×5×5 k-mesh, bands at 4 k-points): 16 s on 4 vCPUs (AMD EPYC).", "Our DFT code, r²SCAN DFPT Γ-point phonons, permittivity and Born charges with their ground state (8 atoms, 128 k-points, 432-point k-mesh for the density and further k-points of its own for the field's response): 2.3 min on 16 vCPUs (AMD EPYC).", "pydefect, finite-size charge corrections, 22 runs: 2 to 4 s each on 4 vCPUs, summing to 64 s.", "Its runs, timed or not, include those on the perfect crystal, and the semilocal search for the defect's structures."]}}